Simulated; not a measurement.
{"formula": "Sm5Rh4", "space_group": "Pnma", "property": "orbital make-up of the electronic states", "method": {"name": "r²SCAN, with Löwdin's projections of the states", "program": "our DFT code", "known_error": "In our tests on 61 crystals, our DFT code and VASP agreed within 0.05 eV on a centre and 1 point on a share nine times in ten, but another choice of orbitals often changes a share by 10 to 60% of itself, and typically moves a centre by 0.1 eV, or by 0.3 for an early metal's d and 0.7 for a metal's p."}, "notes": ["Our DFT code projects the states on free atoms' orbitals, made orthogonal by Löwdin's method, and our own script averages over energy, so counts and shares are approximate.", "A shell's centre is the mean energy of the middle 80% of its filled states, over all its element's atoms, and its marks are the means around their 10% and 90% points. Its count includes its share of the bonds, so a formally empty shell has one too.", "Energies are from the Fermi level, and states are counted down to −12 eV, or −17 for Sm 5d. A shell may have gaps between its marks, so its centre is a mean and needn't be a level. Weight in a distant band can pull a mark far out, and the centre too.", "Densities of states are of both spins, and are converged to about 5%, except beside narrow peaks and in dips. Those at the Fermi level are averaged over about 0.1 eV, so beside a steep edge they take in its tail.", "The rest of the states lies in shells that aren't named, such as most elements' outer s, or in no orbital, as between the atoms. Most metals' empty p shells aren't projected on, so their neighbours' counts and shares take in part of that weight.", "The d shell of Sm is wide enough to take in part of the neighbours' states, so its weight in the filled states and at the Fermi level can be too high.", "The remaining notes are on the crystal's structure and ground state.", "Sm is calculated as trivalent, with its 4f electrons held in the core, so their moment and levels are left out. Its PAW file is pslibrary's, regenerated with an added f projector that was set by agreement with VASP."], "structure": {"cell": {"a": 7.427, "b": 14.693, "c": 7.579}, "sites": [["Sm", "4c", 0.1792, 0.25, 0.0129], ["Sm", "8d", 0.0086, 0.5924, 0.6801], ["Sm", "8d", 0.1607, 0.6221, 0.1679], ["Rh", "4c", 0.0454, 0.25, 0.599], ["Rh", "4c", 0.3064, 0.25, 0.3543], ["Rh", "8d", 0.1799, 0.039, 0.9665]], "relaxed_in": "r²SCAN", "starting_structure": "a calculated one from the Materials Project"}, "values": {"filled_shells": {"Sm 5d": {"electrons_per_atom": 2.0, "centre_eV": -2.27, "lower_mark_eV": -3.5, "upper_mark_eV": -0.5}, "Rh 4d": {"electrons_per_atom": 8.4, "centre_eV": -2.33, "lower_mark_eV": -3.3, "upper_mark_eV": -1.3}}, "states_at_the_fermi_level_per_eV_per_atom": 0.42, "mean_states_per_eV_per_atom_in_ranges_from_the_fermi_level": {"−1.5 to 0 eV": 0.67, "−0.3 to 0 eV": 0.35, "0 to 0.3 eV": 0.51, "0 to 1.5 eV": 0.86}, "shares_at_the_fermi_level_percent": {"Sm 5d": 59, "Rh 4d": 20, "the rest": 20}, "states_at_the_fermi_level_per_eV_per_atom_of_its_element": {"Sm 5d": 0.45, "Rh 4d": 0.19}}, "ground_state": {"method": "r²SCAN", "program": "our DFT code", "energy_above_hull_meV_per_atom": 0, "magnetic_order_without_4f_moments": "none"}, "notes_on_the_results": {"notes": ["Within 1.5 eV of the Fermi level the density of states, per eV and atom and averaged over about 0.1 eV, is highest (1.59) at the lower end of that range. Within 1.5 eV of the Fermi level it is lowest (0.32) at −0.30 eV."]}, "run_times": {"this_property": ["Our DFT code, r²SCAN single point with density of states (36 atoms, 75 k-points, 405-point k-mesh for the density of states): 8.6 min on 16 vCPUs (Intel Xeon)."]}}